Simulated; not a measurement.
{"formula": "MnGeF4", "space_group": "C2/c", "property": "band gap and magnetic moments under pressure", "method": {"name": "r²SCAN+U (U = 1.7 eV on Mn), from cells of slightly less and more volume with the shape and atoms relaxed, at 0 K", "program": "dft", "known_error": "In our tests of r²SCAN on nine mostly stiff crystals without moments, the gap's dE/d ln V was on average 1.0 eV from the measured one and its dE/dP 7 meV per GPa, though a soft crystal's error per GPa can be many times that, and those tests say nothing of a magnet's slopes."}, "notes": ["The remaining notes are on the crystal's structure and ground state.", "In our tests on five chlorides and bromides, the gap in r²SCAN with a U was up to 1.5 eV too narrow. We have tested no fluoride, whose gap may be several eV too narrow.", "r²SCAN+U can choose the wrong magnetic order, or give one to a crystal that really has none."], "caution": "Some of these results are doubtful; see the notes after them.", "values": {"gap_slope_with_pressure_meV_per_GPa": 104, "gap_slope_with_log_volume_eV": -5.0, "least_direct_gap_slope_with_log_volume_eV": -3.18, "log_moment_slope_with_log_volume": 0.01, "hydrostatic_bulk_modulus_GPa": 48.0}, "structure": {"cell": {"a": 7.267, "b": 11.093, "c": 5.315, "beta": 130.01}, "sites": [["Mn", "4e", 0, 0.0844, 0.25], ["Ge", "4e", 0, 0.6517, 0.25], ["F", "8f", 0.1376, 0.2183, 0.1112], ["F", "8f", 0.2285, 0.0334, 0.7425]], "relaxed_in": "r²SCAN+U (U = 1.7 eV on Mn)", "starting_structure": "a calculated one from the Alexandria database"}, "ground_state": {"method": "r²SCAN+U", "program": "dft", "energy_above_hull_meV_per_atom": 160, "band_gap_eV": 3.23, "magnetic_order": "antiferromagnetic"}, "notes_on_the_results": {"notes": ["With 2% less and more volume (steps of 0.02 in ln V), and the shape and atoms relaxed, in the same magnetic order, the pressure changes by +1.07 and −0.86 GPa, which is a bulk modulus of 48.0 GPa. Each 1% of volume changes a by 0.37%, b by 0.30% and c by 0.20%, and the angles too.", "The r²SCAN+U gap changes by +100 meV when squeezed and by −100 meV when stretched, so dE/d ln V is −5.00 eV and dE/dP is 104.0 meV per GPa.", "The least direct gap changes by +62 meV when squeezed and by −66 meV when stretched, so its dE/d ln V is −3.18 eV and its dE/dP is 66.2 meV per GPa.", "The integral of the spin density's size, which is 0.83 μB per atom, changes by −0.01% when squeezed and by +0.01% when stretched, so d ln m/d ln V is 0.01.", "A small strain leads to a lower energy, so the structure may be unstable, and these results are for it with its symmetry kept."]}, "run_times": {"this_property": ["r²SCAN+U relaxation in a fixed cell, 7 runs (24 atoms, 112 k-points, spin-polarised): from 16 s (1 step) to 53 s (6 steps) on 16 vCPUs, summing to 4.2 min.", "r²SCAN+U single point with band energies, 3 runs (24 atoms, 112 k-points, spin-polarised): from 26 s (bands at 30 k-points) to 28 s (bands at 44 k-points) on 16 vCPUs, summing to 80 s.", "Together these used 89 vCPU-minutes."]}}